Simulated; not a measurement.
{"title": "HF turning NH₂ into NH₃, on bare AlN(10-10) (after 2 HF)", "sort": "an anion's removal by an acid", "process": "chemical etching, by neutral molecules or atoms in a vacuum, with no ions, light or solvent", "equation": "*Al + *NH₂ + HF(g) → *Al–F + NH₃(g)", "notation": "A star marks an atom that is bound to the rest of the solid, a dot a dangling bond, and (g) one molecule or atom in the gas. A cation is written with every halogen that touches it, shared ones included, and without its other anions, so that isn't its valence.", "surface": "bare AlN(10-10). The surface had already been through *Al + *N + HF(g) → *Al–F + *N–H. Then came *Al + *NH + HF(g) → *Al–F + *NH–H. Each earlier step gave the lowest such product that a search found, whatever its barrier.", "molecules": ["HF, hydrogen fluoride"], "series": [{"series": "A molecule parts over two of the surface's atoms (the etchant: HF; the proton's relay: none; the earlier steps: 2 × HF on one anion; the atoms to which its halves are drawn: a cation and NH₂)", "what_changes": "the surface and its site", "here": "bare AlN(10-10); Al and NH₂"}, {"series": "A molecule parts over two of the surface's atoms (the etchant: HX; the proton's relay: none; the surface: bare AlN(10-10); the earlier steps: 2 × HX on one N; the atoms to which its halves are drawn: Al and NH₂)", "what_changes": "the halogen X", "here": "F"}], "method": {"slab": "The slab was cut from the bulk crystal, with 4 bilayers and a bare, relaxed back. The lowest 2 are held. For this record DFT relaxed all but the 48 held atoms of the slab's 100 (Al₄₈N₄₈H₂F₂), in a periodic cell of 10.56 by 9.95 Å at 118° (0.93 nm²) that is 25 Å high. The cell's sides and the held atoms' places were set beforehand, with our DFT code, another plane-wave PAW code.", "dft": "Plane-wave PAW DFT in VASP 6.6.1, with a cutoff of 500 eV, the Γ point alone, Gaussian smearing of 0.01 eV and a dipole correction. Each gas is one molecule in a box, at the same cutoff. The PAW datasets are VASP's Al, F_GW_new, H_GW and N_GW_new, whose projectors are applied in real space on slabs. Structures were converged on r²SCAN+rVV10's own forces, to 0.03 eV/Å unless a doubt says otherwise, by our optimiser, in which a learned potential only chooses the next point. A few later relaxations took BFGS steps instead. Each energy is then a single point from a fresh start, with its total moment held at a whole number. Where a closed shell on a slab had orbitals that polarise easily, or a narrow gap, a start with opposed moments was tried too, and a triplet if that won, if the gap was narrow or, in r²SCAN+rVV10, if one atom had filled and empty levels close together. A molecule with a small gap was tried at other total moments. Other methods began from r²SCAN+rVV10's moments, and on a slab kept an open shell's total. The lowest state is given, and that search can miss a lower one. The values in HSE06-D3(BJ), rev-vdW-DF2 and RPBE are such single points on r²SCAN+rVV10's structures, and not those methods' own minima or saddles. RPBE has no dispersion term, so can put a state that dispersion binds, as it does a large adsorbed molecule, far too high. Short launches in RPBE start each run, seed its spins, and print the charges of r²SCAN+rVV10's orbitals, which they then hold still. Their energies and forces, of which VASP can warn, aren't used. HSE06's exact exchange is on VASP's coarser grid (PRECFOCK = Fast), which by an estimate puts about 1% of such cases off by 0.02 to 0.05 eV, or over 10% of a small value.", "search": "Paths were searched with the potential PET-MAD (PET-MAD-S 1.6, learned from r²SCAN without spin), with D3(BJ) added. From 4 choices of reacting atoms it relaxed 286 poses with the bonds half made, tried to climb from 4 of them to saddles, and drove the bonds from 78 other starts, and found 2 paths, repeats included. The choices were of these sorts: over two bonded atoms; over two atoms that aren't bonded. One of the lowest paths was then tried in DFT. A path, or another reaction altogether, may exist. Beside those counts, a second search from 23 new starts, with another learned potential, offered DFT no further path. The lowest product was also sought by a second search, from new starts. DFT also relaxed an adsorbed form that was built from a like step's. That gave the adsorbed complex.", "zero_point_terms": "They are harmonic, from the vibrations of 13 atoms at and around the reacting bonds, with all the others held. DFT's are from central differences of 0.03 Å, which soften the turning of an X–H, so that a free H₂'s or HF's reads up to about 200i cm⁻¹. "}, "known_errors": ["This sort of step hasn't been checked against measurements. Where 17 saddles from the same search were set against experiments, mostly for small molecules on silicon and metals, r²SCAN+rVV10's energy from the gas was off by 0.38 eV on average (70% of their mean size), and too low in 16. These checks, and any counts of repeated searches, are from calculations in our DFT code, another code. The quickest 26 of 28 steps that were searched afresh in both codes had the same sort of outcome, though in one a search found only a part of the path. Their r²SCAN+rVV10 barriers and other energies differed by a mean 0.018 eV (under 2%), and by at most 0.05 eV but for two reaction energies (0.13 and 0.28 eV), whose searches probably found different products. The other 2 weren't compared.", "In a random 44 steps with a whole barrier, a harder search from another seed moved that by a mean 0.04 eV (3%), and lowered no highest saddle by over 0.05 eV, but in two it found only a barrier 0.3 or 0.5 eV (5 or 48%) higher. Of eight with a partial or stray path, it lowered one by 1.05 eV (75% of those barriers' mean). Of 11 with no barrier, it gave a saddle in one. ", "Energies are electronic ones, extrapolated to no smearing, with no zero-point, thermal or entropy terms and no spin–orbit coupling. They hold for this slab and coverage, and the slab's size wasn't varied for this case.", "A surface that earlier steps prepared may not be in its lowest form. "], "reacting_bonds": {"mechanism_searched": "The molecule's F goes to Al. Its H goes to NH₂, which leaves as NH₃.", "where_the_product's_search_began": "over two bonded atoms", "bonds_to_form": ["Al74–F101", "N91–H102"], "bonds_to_break": ["F101–H102"], "bonds_free_to_break_or_stay": ["N91–Al74", "N91–Al76"]}, "outcome": "No path for this step was found, so the barrier is unknown. The search ended thus: “It reacted in another way first.” The product is the lowest that a separate search with the potential found, relaxed by DFT.", "values": [{"quantity": "barrier", "definition": "No path was found.", "eV": null}, {"quantity": "adsorption energy", "definition": "The energy of the adsorbed complex less that of the reactants apart. It's negative where the gas binds, before it reacts. Only places near the reacting sites were searched.", "eV": {"r²SCAN+rVV10": -1.41, "HSE06-D3(BJ)": -1.28, "rev-vdW-DF2": -1.24, "RPBE": -0.83}, "agreement": "The slab's 3 methods with dispersion agree on the sign, and span 0.17 eV, or 12% of r²SCAN+rVV10's value. RPBE, without dispersion, has the same sign as r²SCAN+rVV10.", "zero_point_term_to_add_eV": {"r²SCAN+rVV10": 0.06}}, {"quantity": "reaction energy", "definition": "The energy of the products apart less that of the reactants apart. It's negative where the step releases energy.", "eV": {"r²SCAN+rVV10": -0.7, "HSE06-D3(BJ)": -0.49, "rev-vdW-DF2": -0.67, "RPBE": -0.95}, "agreement": "The slab's 3 methods with dispersion agree on the sign, and span 0.21 eV, or 30% of r²SCAN+rVV10's value. RPBE, without dispersion, has the same sign as r²SCAN+rVV10.", "zero_point_term_to_add_eV": {"r²SCAN+rVV10": -0.01}}], "states": {"about": "All of these are r²SCAN+rVV10's, unless a key names another method. An atom's number is its place in the cell, and a bonded neighbour is any atom within about 1.3 times the sum of the covalent radii, which at a saddle can be a mere contact. Energies count from the surface before the step, with any arriving gas far away. Stiff vibrations are the harmonic ones above 1300 cm⁻¹, of the atoms around the reacting bonds alone. A slab's gap and edges are those of the whole thin slab at its k-points, surface states and underside included, so they aren't the material's own. Where a molecule has no bound empty level, its LUMO is a state of its box. The dipole is the whole cell's, and is positive where its positive end is on top. Bader's charges are from VASP's smooth valence density, in basins that critic2 found, and in tests lay up to 0.23 e from those of our DFT code (about 6% of Si's, and 10% of H's). ", "in_order": [{"state": "the surface before the step", "is": "a minimum", "lengths_Å": {"N91–Al74": 1.9, "N91–Al76": 1.9}, "stiff_vibrations_per_cm": [1635, 3283, 3395], "bonded_neighbours_Å": {"Al74": "N96 1.81, N91 1.90, N80 1.90, N67 1.92", "Al76": "N93 1.81, N91 1.90, N82 1.90, N69 1.92", "N91": "H98 1.02, H100 1.03, Al76 1.90, Al74 1.90"}, "bader_charges_e": {"Al74": 2.41, "Al76": 2.41, "N91": -1.78}, "gap_eV": {"r²SCAN+rVV10": 3.2, "HSE06-D3(BJ)": 3.98}, "band_edges_from_the_vacuum_eV": {"r²SCAN+rVV10": {"highest_filled": -6.66, "lowest_empty": -3.46}, "HSE06-D3(BJ)": {"highest_filled": -7.23, "lowest_empty": -3.25}}, "dipole_e_Å": -0.43}, {"state": "the arriving gas", "is": "a molecule of HF", "lengths_Å": {"F101–H102": 0.92}, "stiff_vibrations_per_cm": [4055], "bonded_neighbours_Å": {"F101": "H102 0.92", "H102": "F101 0.92"}, "bader_charges_e": {"F101": -0.77, "H102": 0.77}, "homo_lumo_gap_eV": {"r²SCAN+rVV10": 9.72, "HSE06-D3(BJ)": 10.73}}, {"state": "the adsorbed complex", "is": "a minimum off the path, the lowest that was found with the gas whole, which may lie at another site", "energy_eV": -1.41, "lengths_Å": {"F101–H102": 1.04, "F101–Al89": 1.86, "H102–F99": 1.31}, "stiff_vibrations_per_cm": [1628, 2050, 3394, 3424], "bonded_neighbours_Å": {"Al89": "N95 1.78, N83 1.87, N80 1.88, F101 1.86", "F99": "Al86 1.78", "F101": "H102 1.04, Al89 1.86", "H102": "F101 1.04"}, "bader_charges_e": {"Al89": 2.42, "F99": -0.84, "F101": -0.83, "H102": 0.77, "sum over the atoms from the gas": -0.07}, "gap_eV": {"r²SCAN+rVV10": 3.01, "HSE06-D3(BJ)": 3.78}, "dipole_e_Å": -0.22, "other_bonds_since_the_reactants": "Al89–F101 formed"}, {"state": "the surface after the step", "is": "a minimum", "lengths_Å": {"Al74–F101": 1.8}, "bonded_neighbours_Å": {"Al74": "N96 1.80, N80 1.88, N67 1.90, F101 1.80", "Al76": "N93 1.80, N82 1.88, N69 1.90, F101 1.80", "F101": "Al74 1.80, Al76 1.80"}, "bader_charges_e": {"Al74": 2.43, "Al76": 2.43, "F101": -0.9}, "gap_eV": {"r²SCAN+rVV10": 3.21, "HSE06-D3(BJ)": 3.99}, "band_edges_from_the_vacuum_eV": {"r²SCAN+rVV10": {"highest_filled": -7.04, "lowest_empty": -3.83}, "HSE06-D3(BJ)": {"highest_filled": -7.62, "lowest_empty": -3.63}}, "dipole_e_Å": -0.62, "other_bonds_since_the_reactants": "Al76–F101 formed"}, {"state": "the leaving gas", "is": "a molecule of NH₃", "lengths_Å": {"N91–H102": 1.01}, "stiff_vibrations_per_cm": [1663, 1666, 3450, 3571, 3575], "bonded_neighbours_Å": {"N91": "H102 1.01, H100 1.01, H98 1.01", "H102": "N91 1.01"}, "bader_charges_e": {"N91": -1.23, "H102": 0.41}, "homo_lumo_gap_eV": {"r²SCAN+rVV10": 6.21, "HSE06-D3(BJ)": 6.75}}]}, "structures": {"about": "Positions in Å of the reacting groups and the atoms that hold them, with the vacuum along +z. The minima and saddles are r²SCAN+rVV10's. The slab is periodic in its plane, so two bonded atoms may be printed a cell apart.", "the surface before the step": "N67 -4.40 8.28 12.25; N69 -1.70 9.72 12.25; Al74 -4.75 8.81 14.06; Al76 -1.94 10.31 14.06; N80 -5.58 10.52 14.01; N82 -2.90 11.95 14.01; N91 -3.17 9.24 15.04; N93 -0.32 10.44 14.85; N96 -5.76 7.53 14.85; H98 -2.76 8.47 15.57; H100 -3.50 9.85 15.81", "the surface after the step": "N67 -4.40 8.28 12.23; N69 -1.70 9.72 12.23; Al74 -4.77 8.81 14.02; Al76 -1.93 10.33 14.01; N80 -5.57 10.51 14.02; N82 -2.90 11.93 14.02; N93 -0.34 10.43 14.85; N96 -5.74 7.55 14.85; F101 -3.12 9.15 14.67"}, "run_times": ["search for the lowest product with the learned potential PET-MAD and D3(BJ), 3 runs (98 to 102 atoms): 216 to 238 s each on 16 vCPUs (AMD EPYC, Intel Xeon).", "r²SCAN+rVV10 relaxation in VASP, with the learned potential PET-MAD choosing the steps, 3 runs (96 to 98 atoms): 208 to 281 s each on 16 vCPUs (AMD EPYC, Intel Xeon).", "r²SCAN+rVV10 single point in VASP, after a rough start in RPBE, 17 runs (96 to 102 atoms): 156 to 258 s each on 32 vCPUs (AMD EPYC, Intel Xeon).", "r²SCAN+rVV10 relaxation of a molecule in VASP, with the learned potential PET-MAD choosing the steps, 3 runs (2 to 4 atoms): 79 to 139 s each on 8 vCPUs (AMD EPYC, Intel Xeon).", "r²SCAN+rVV10 single point of a molecule in VASP, after a rough start in RPBE, 3 runs (2 to 4 atoms): 81 to 98 s each on 8 vCPUs (AMD EPYC, Intel Xeon).", "r²SCAN+rVV10 relaxation in VASP, with the learned potential PET-MAD choosing the steps, 12 runs (98 to 102 atoms): 114 to 387 s each on 32 vCPUs (AMD EPYC, Intel Xeon).", "relaxations with the learned potential PET-MAD and D3(BJ), 2 runs (98 to 100 atoms): 99 to 100 s each on 8 vCPUs (AMD EPYC, Intel Xeon).", "search for the step's paths with the learned potential PET-MAD and D3(BJ), 2 runs (102 atoms): 2,463 to 4,076 s each on 16 vCPUs (AMD EPYC).", "starts for a second search with the learned potential PET-MAD and D3(BJ), 2 runs (102 atoms): 104 to 187 s each on 8 vCPUs (AMD EPYC, Intel Xeon).", "searches for saddles and their ends with a learned potential, and not DFT, 2 runs (102 atoms): 19 to 35 s each on one shared H100.", "r²SCAN+rVV10 search for saddles and their ends in VASP, with the learned potential PET-MAD choosing the steps, 2 runs (102 atoms): 2,332 to 2,638 s each on 32 vCPUs (Intel Xeon).", "r²SCAN+rVV10 relaxation in VASP, by BFGS steps, 2 runs (100 to 102 atoms): 460 to 644 s each on 32 vCPUs (AMD EPYC, Intel Xeon).", "first guesses at the step's saddles with the learned potential PET-MAD and D3(BJ) (102 atoms): 195 s on 16 vCPUs (AMD EPYC).", "relaxations with a learned potential, and not DFT (98 atoms): 26 s on one shared H100.", "checks of the proposed structures with the learned potential PET-MAD and D3(BJ) (102 atoms): 28 s on 8 vCPUs (AMD EPYC).", "rev-vdW-DF2 single point of a molecule in VASP, after a rough start in RPBE, 2 runs (2 to 4 atoms): 34 to 45 s each on 8 vCPUs (AMD EPYC, Intel Xeon).", "RPBE single point of a molecule in VASP, after a rough start in RPBE, 2 runs (2 to 4 atoms): 20 to 21 s each on 8 vCPUs (AMD EPYC, Intel Xeon).", "HSE06-D3(BJ) single point of a molecule in VASP, after a rough start in RPBE, 2 runs (2 to 4 atoms): 30 to 33 s each on 8 vCPUs (AMD EPYC, Intel Xeon).", "rev-vdW-DF2 single point in VASP, after a rough start in RPBE, 3 runs (98 to 102 atoms): 110 to 170 s each on 16 vCPUs (AMD EPYC, Intel Xeon).", "RPBE single point in VASP, after a rough start in RPBE, 3 runs (98 to 102 atoms): 92 to 109 s each on 16 vCPUs (AMD EPYC, Intel Xeon).", "HSE06-D3(BJ) single point in VASP, after a rough start in RPBE, 3 runs (98 to 102 atoms): 191 to 267 s each on 32 vCPUs (AMD EPYC, Intel Xeon).", "r²SCAN+rVV10 force constants by finite differences in VASP, 3 runs (98 to 102 atoms): 1,822 to 3,168 s each on 32 vCPUs (AMD EPYC).", "r²SCAN+rVV10 force constants by finite differences in VASP, 2 runs (2 to 4 atoms): 263 to 600 s each on 8 vCPUs (AMD EPYC)."]}